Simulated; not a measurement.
{"formula": "RbKRuF6", "space_group": "P312", "property": "effective masses", "method": {"name": "r²SCAN without spin–orbit coupling or phonons, as the bare bands' conductivity masses, averaged over each edge's carriers at 300 K", "program": "The DFT code and BoltzTraP2 26.3.1"}, "notes": ["A carrier's mass is the harmonic mean over directions.", "The distance to the next band is the least at one k-point, among the states within 0.1 eV of the edge.", "The masses are averaged over magnetic domains.", "A density-of-states mass is that of one band with both spins which would hold as many carriers.", "The moments are held in their order, which a real crystal may have lost at 300 K. Another order, even of nearly the same energy, can halve or double a heavy mass.", "Values are capped at 50 mₑ. A heavier mass is only rough, and the interpolation's noise can make it far too light.", "The remaining notes are on the crystal's structure and ground state.", "r²SCAN can choose the wrong magnetic order, or give one to a crystal that really has none."], "caution": "Some of these results are doubtful; see the notes after them.", "structure": {"cell": {"a": 6.212, "c": 5.419}, "sites": [["Rb", "1a", 0, 0, 0], ["K", "1d", "1/3", "2/3", 0.5], ["Ru", "1f", "2/3", "1/3", 0.5], ["F", "6l", 0.4116, 0.0792, 0.7043]], "relaxed_in": "r²SCAN", "starting_structure": "a calculated one from the Alexandria database"}, "values": {"electron_mass_mₑ": "over 50", "electron_masses_by_direction_mₑ": {"in the ab plane": "over 50", "along c": "over 50"}, "electron_density_of_states_mass_mₑ": 24, "effective_density_of_conduction_states_at_300_K_per_cm3": 2.9e+21, "conduction_bottom_at": "M", "distance_to_the_next_conduction_band_of_its_spin_eV": 0.0, "distance_to_the_conduction_bottom_of_the_other_spin_eV": 1.84, "hole_mass_mₑ": "over 50", "hole_masses_by_direction_mₑ": {"in the ab plane": "over 50", "along c": 39}, "hole_density_of_states_mass_mₑ": 14, "effective_density_of_valence_states_at_300_K_per_cm3": 1.4e+21, "valence_top_at": "M", "distance_to_the_next_valence_band_of_its_spin_eV": "over 3", "distance_to_the_valence_top_of_the_other_spin_eV": 0.72}, "ground_state": {"method": "r²SCAN", "program": "dft", "energy_above_hull_meV_per_atom": 55, "magnetic_order": "ferromagnetic", "kind_of_order_is_decided_in_this_method": false}, "notes_on_the_results": {"notes": ["Electrons, whose edge lies at M: 100 mₑ in the ab plane and 67 along c, with a harmonic mean of 86. Their density-of-states mass, that of one band with both spins which would hold as many carriers as all their valleys do, is 23.8 mₑ. At the edge's own wavevector, the next band of its spin lies 0.04 eV higher. Among the states within 0.1 eV of the edge, that vertical distance falls to zero. The other spin's edge lies about 1.84 eV higher.", "Holes, whose edge lies at M: 95 mₑ in the ab plane and 39.4 along c, with a harmonic mean of 65. Their density-of-states mass, that of one band with both spins which would hold as many carriers as all their valleys do, is 14.4 mₑ. At the edge's own wavevector, the next band of its spin lies 3.59 eV lower. Among the states within 0.1 eV of the edge, that vertical distance falls to about 3.50 eV. The other spin's edge lies about 0.72 eV lower.", "The gap of these bands, 0.69 eV, is well under HSE06's, 2.52, so their edges may be other states than the real ones, or have other shapes.", "The remaining notes are on the crystal's structure and ground state.", "The magnetic order is undecided, since the lowest states are too close to rank with confidence.", "A distortion to a lower symmetry strains the crystal by up to 0.6% and shifts atoms by up to 0.03 Å, which is averaged out in the structure that is given.", "Without a U, the gap in r²SCAN of a compound with moments on an open d shell can be several times too narrow.", "The ground state leaves out spin–orbit coupling, which is strong on Ru, and can change or remove the moments, and with them the order and any gap."], "on_the_method": {"known_error": "We have no test on magnets or on bands as narrow as its electrons' and holes', whose masses depend strongly on the functional, and whose real carriers often hop as small polarons."}}, "run_times": {"this_property": ["r²SCAN single point with band energies, 4 runs (9 atoms, 216 k-points, spin-polarised): from 8 s (bands at 36 k-points) to 30 s (bands at 88 k-points) on 16 vCPUs, summing to 80 s.", "BoltzTraP2, band interpolation and Boltzmann transport (9 atoms, 3 bands, 88 irreducible k-points): 3 s on 4 vCPUs (AMD EPYC).", "Together these used 22 vCPU-minutes."]}}